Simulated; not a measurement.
{"step": "AlH(CH3)Br* → AlH(CH3)* + Br*", "face": "γ-TiAl(110)", "about": "Part of a network of reactions for the thermal atomic layer deposition of TiAl on itself. The slab was cut from the crystal at rev-vdW-DF2's lattice (a = 2.808, c = 4.064 Å), and is 8.4 Å thick, with its lowest 57% of atoms held and Al outermost. Its indices are those of the usual four-atom cell, whose a is √2 times that one. In rev-vdW-DF2 it had the lowest surface energy, by only 1 to 3%, of 8 endings of 5 low-index faces that aren't polar, each in its smallest cell, at chemical potentials midway between those of the film's equilibria with its two neighbouring solids. In rev-vdW-DF2's tests of this slab with Cl, CO and an adatom, a finer k-mesh than the energies' moved an energy of adsorption by up to 0.02 eV (1.3%), a wider cell (where the site was the same) by 0.02 eV (1.4%), and more held layers by 0.09 eV (6.0%), where the percentages are of those energies' mean size. The film is taken to be this form of the crystal, though it may grow in another, or be amorphous. The clean slab has no moment in rev-vdW-DF2, but r²SCAN+rVV10 has a magnetic state that is 5 meV an atom lower, which isn't used.", "method": "Plane-wave PAW DFT in our DFT code. rev-vdW-DF2 made the structures and vibrations, from starts that learned potentials proposed, and r²SCAN+rVV10, optB88-vdW and RPBE are single points on those structures. optB88-vdW is close kin to rev-vdW-DF2, so their agreement shows little, and RPBE has no dispersion, so it binds large fragments too weakly. A star marks what is adsorbed. Each fragment is alone in its cell on a clean face, where a film that grows is crowded and rough. Energies are electronic, with no zero-point energy unless they say so. The slab is Al48Ti36, with its lowest 48 atoms held, in a cell of 1.37 nm² by 25 Å, with a dipole correction. Its k-mesh is 2×2 shifted for structures and 3×3 for energies, which are extrapolated from a Gaussian smearing of 0.2 eV. Each energy had a search for lower electronic states. rev-vdW-DF2's also tested for a magnet, and the other methods have spin only where it found one. Wavenumbers are with the slab held still, so by the reduced mass the stretch of a bond to one of its atoms is too low, by up to about half where that atom is much the lighter. Reactants and products are each at their lowest found, and apart, from runs that aren't among those timed here. Free molecules and solids were relaxed in rev-vdW-DF2 too, in cells and meshes of their own, and each method has one cutoff for them and the slab. Atoms count as bonded within 1.22 times the sum of their covalent radii plus 0.1 Å, and hollows of different stacking aren't told apart.", "search": "The learned potential PET-MAD began 18 scans and 40 guesses with the bonds half made, and refined the lowest, which it also tried at 24 other places. Another learned potential climbed from 32 copies of the lowest tops. DFT tried 3 of the lowest paths, and a lower one may exist. Moves between sites and conformers are taken to be faster than the step. One calculator jumped between all these structures, which is the likely cause of any warning on its trajectory's energy.", "known_errors": ["Against 15 barriers of small molecules on Ru, Rh, Ir and NiAl, derived from measurements (three are those of functionals that match molecular beams, one of them RPBE), the mean absolute error was 0.41 eV (46% of the mean size) in rev-vdW-DF2, 0.50 (55%) in r²SCAN+rVV10, 0.35 (39%) in optB88-vdW and 0.16 (18%) in RPBE. On average rev-vdW-DF2 put the 7 from the gas 0.56 eV (77%) too low, the 5 splittings on the surface 0.29 eV (31%) too low and the 3 recombinations 0.28 eV (22%) too high. In rev-vdW-DF2, 29 differences between them of over 0.2 eV (0.87 on average) were 58% off, and 86% had the right sign. So rev-vdW-DF2 missed our pass mark (0.2 eV and 25%, with differences under 50% off and 85% right in sign). RPBE met it. Trends between faces are barely tested. No measured case had a halogen, a precursor or a large ligand, or was on Mo or a silicide.", "In all 26 whole reactions that were checked against tabulated enthalpies (of metal halides, carbonyls and RuO₄), all four methods put the way from the gaseous precursor to the film too far uphill, by a mean 1.6 to 1.9 eV a molecule (47% to 57% of the mean size). Their spread doesn't show this error, and how it's shared among the steps is unknown.", "A random 162 steps were searched again on PET-MAD alone, about three times as hard and from another seed. In rev-vdW-DF2 its top was over 0.1 eV lower (about 14% of a typical barrier) in 24, and that much higher in 11. Only 10 of the lower ones were converged saddles that lead to the products, and those were at most 0.5 eV lower.", "As a test of the program alone, VASP made r²SCAN+rVV10 single points on the same structures for 1099 steps of smaller fragments without spin. Its barriers differed from our DFT code's by a mean 0.004 eV (0.6% of their mean size), and by at most 0.03."], "outcome": "The top is a saddle that was converged on DFT's forces, with a negative curvature along its mode. DFT relaxations from its two sides gave the structures before and after it. Those could stop at 0.05 eV/Å, so either may be a shelf and no true minimum.", "top_above_the_reactants_eV": {"rev-vdW-DF2": 0.15, "r²SCAN+rVV10": 0.18, "optB88-vdW": 0.15, "RPBE": 0.16, "range": "0.03 eV, 19% of their mean size (0.03 eV without RPBE)"}, "top_above_the_free_molecule_eV": {"rev-vdW-DF2": -1.68, "r²SCAN+rVV10": -1.85, "optB88-vdW": -1.66, "RPBE": -1.06, "range": "0.79 eV, 51% of their mean size (0.19 eV without RPBE)", "signs": "agree"}, "reaction_energy_eV": {"rev-vdW-DF2": 0.11, "r²SCAN+rVV10": 0.14, "optB88-vdW": 0.13, "RPBE": 0.09, "range": "0.05 eV, 43% of their mean size (0.03 eV without RPBE)", "signs": "agree"}, "rates": {"about": "By transition-state theory, at kT/h over the highest in free energy of the top and the two sides, with no tunnelling, diffusion or count of equivalent paths. Where two fragments meet, a constant is per site, and is to be multiplied by both coverages. The adsorbate's atoms vibrate harmonically on a rigid slab, with imaginary modes and those under 50 cm⁻¹ raised to that, which understates the entropy of what is loosely bound.", "°C": [200, 300, 400], "forward": {"rev-vdW-DF2_zero_point_change_to_the_top_eV": -0.01, "rev-vdW-DF2_prefactor_over_the_top_at_300_°C_per_s": "4.1e+12", "log10_rate_constant_per_s": {"rev-vdW-DF2": [11.1, 11.4, 11.6], "r²SCAN+rVV10": [10.7, 11.1, 11.3], "optB88-vdW": [11.1, 11.4, 11.6], "RPBE": [11.0, 11.3, 11.5], "range": [0.4, 0.3, 0.3], "range_without_RPBE": [0.4, 0.3, 0.3]}}, "backward": {"rev-vdW-DF2_zero_point_change_to_the_top_eV": 0.0, "rev-vdW-DF2_prefactor_over_the_top_at_300_°C_per_s": "1.9e+12", "log10_rate_constant_per_s": {"rev-vdW-DF2": [11.9, 12.0, 12.0], "r²SCAN+rVV10": [11.8, 11.9, 12.0], "optB88-vdW": [12.0, 12.1, 12.1], "RPBE": [11.6, 11.7, 11.8], "range": [0.4, 0.4, 0.3], "range_without_RPBE": [0.2, 0.2, 0.1]}}, "from_the_gas": {"about": "Of an ideal gas that is trapped at every collision, and then either leaves or takes this step, on 15 sites a nm².", "collisions_per_site_and_s_at_10_Pa": [7300.0, 6600.0, 6100.0], "log10_chance_per_collision": {"rev-vdW-DF2": [0.0, 0.0, 0.0], "r²SCAN+rVV10": [0.0, 0.0, 0.0], "optB88-vdW": [0.0, 0.0, 0.0], "RPBE": [0.0, 0.0, 0.0], "range": [0.0, 0.0, 0.0], "range_without_RPBE": [0.0, 0.0, 0.0]}}}, "in_rev-vdW-DF2": {"apart": {"AlH(CH3)Br*": "Al to 4 Al and 1 Ti; Br to 1 Al; H to 1 Al", "AlH(CH3)*": "Al to 4 Al and 1 Ti; H to 1 Al", "Br*": "Br to 2 Al"}, "along_the_path": {"before": {"eV_against_the_top_on_the_structures_mesh": -0.12, "parting_Al1–Br2_Å": 2.6, "bonded": "Al to 3 Al and 1 Ti; Br to 1 Al; H to 1 Al"}, "top": {"eV_against_the_top_on_the_structures_mesh": 0.0, "parting_Al1–Br2_Å": 3.35, "bonded": "Al to 4 Al and 1 Ti; Br to 1 Al; H to 1 Al"}, "after": {"eV_against_the_top_on_the_structures_mesh": -0.07, "parting_Al1–Br2_Å": 3.84, "bonded": "Al to 3 Al and 1 Ti; Br to 2 Al; H to 1 Al"}}, "at_the_top": {"bonds_to_the_slab_Å": {"Al1–Al(s)": [2.61, 2.87, 2.9, 3.16], "Al1–Ti(s)": [2.68], "Br2–Al(s)": [2.45], "H7–Al(s)": [1.72]}, "own_bonds_Å": {"Al1–C3": 1.97, "C3–H4": 1.1, "C3–H5": 1.1, "C3–H6": 1.1, "Al1–H7": 1.83}, "bader_charge_e": -1.29, "bader_charges_e": {"Al1": 1.05, "Br2": -0.77, "C3": -0.71, "H4": -0.0, "H5": -0.0, "H6": 0.02, "H7": -0.87}, "work_function_eV": {"clean": 4.29, "with_it": 4.61}, "d_band_centre_of_the_bonded_atoms_when_clean_eV": 1.13, "largest_move_of_a_slab_atom_Å": 0.24, "wavenumbers_cm-1": "39i 35 49 98 102 131 151 199 208 502 614 641 644 1019 1165 1370 1391 1393 2927 3002 3019", "structure_Å": "Al1 0.00 0.00 1.38; Br2 -1.87 -2.58 2.40; C3 0.82 -0.10 3.17; H4 1.42 0.80 3.38; H5 1.48 -0.98 3.25; H6 0.04 -0.19 3.94; H7 -1.51 0.94 1.79; Ti(s) 0.14 -0.34 -1.27; Al(s) 2.24 -1.75 -0.02; Al(s) -1.94 -1.73 0.10; Al(s) 2.28 1.05 -0.01; Al(s) -2.03 1.10 0.16"}}, "notes": ["No barrier was sought between the gas and its adsorbed state."], "run_times": ["a search for a fragment's poses with the learned potential PET-MAD (91 atoms): 540 s on 16 vCPUs (Intel Xeon).", "a search for a step's saddles with the learned potential PET-MAD (91 atoms): 836 s on 16 vCPUs (AMD EPYC).", "rev-vdW-DF2 search for a saddle and its ends in our DFT code, with the learned potential PET-MAD choosing the steps, 2 runs (91 atoms): 281 to 427 s each on 16 vCPUs (AMD EPYC, Intel Xeon).", "rev-vdW-DF2 relaxation of a slab in our DFT code (84 atoms): 24 s on 16 vCPUs (AMD EPYC).", "rev-vdW-DF2 single point on a slab in our DFT code, with a search for lower electronic states, 3 runs (84 to 91 atoms): 22 to 1,263 s each on 16 vCPUs (AMD EPYC, Intel Xeon).", "r²SCAN+rVV10 single point on a slab in our DFT code, with a search for lower electronic states, 2 runs (84 to 91 atoms): 85 to 149 s each on 16 vCPUs (AMD EPYC).", "optB88-vdW single point on a slab in our DFT code, with a search for lower electronic states, 2 runs (84 to 91 atoms): 35 to 221 s each on 16 vCPUs (AMD EPYC, Intel Xeon).", "RPBE single point on a slab in our DFT code, with a search for lower electronic states, 2 runs (84 to 91 atoms): 26 to 33 s each on 16 vCPUs (AMD EPYC).", "searches for saddles and their ends with a learned potential, and not DFT (91 atoms): 22 s on one shared H100.", "rev-vdW-DF2 force constants of an adsorbate by finite differences in our DFT code, 2 runs (91 atoms): 220 to 354 s each on 16 vCPUs (AMD EPYC)."]}